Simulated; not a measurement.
{"formula": "Rb2CuCl4", "space_group": "Cmce", "property": "infrared spectrum", "method": {"name": "r²SCAN+rVV10, from the harmonic vibrations at Γ and the Born charges, with those charges from Berry phases, and with the electronic permittivity in HSE06", "program": "dft", "known_error": "In our tests of r²SCAN on 200 measured infrared and Raman lines of 41 crystals, half of the frequencies were within 1.6% and nine in ten within 7%, soft ones worst, but no intensity was compared with a measurement; none of those tests was on a magnet."}, "notes": ["In our tests HSE06's electronic permittivity was 5% below the measured one in MnO, and 7 to 25% below PBEsol+U's in four oxides.", "By symmetry, the optical modes are 4Ag + 5B1g + 5B2g + 4B3g, seen in Raman spectra alone; 7B1u + 7B2u + 3B3u, seen in infrared spectra alone; and 4Au, seen in neither.", "Only a few kinds of bond are examined in naming a mode's motion, so it may also stretch others.", "The lines are at their harmonic, transverse frequencies. Stability away from Γ wasn't calculated. Intensities are areas, averaged over directions and for a mole of the formula as it's written. A relative one has the largest as 100, and is null where symmetry forbids the line. Brackets give the direction of the field that is absorbed. Only the main shares of the kinetic energy are given.", "The remaining notes are on the crystal's structure and ground state.", "Without a U, the gap in r²SCAN+rVV10 of a compound with moments on an open d shell can be several times too narrow.", "r²SCAN+rVV10 can choose the wrong magnetic order, or give one to a crystal that really has none."], "caution": "The crystal's structure or ground state is in some doubt; see the notes after the results.", "values": {"infrared_active_lines": 17, "strongest_line_cm-1": 232, "its_intensity_km_per_mol": 161, "total_intensity_km_per_mol": 659, "highest_polar_longitudinal_frequency_cm-1": 315, "lines": [{"frequency_cm-1": 49, "symmetry": "B1g", "relative_intensity": null, "raman_active": true, "kinetic_energy": "Rb 63%, Cl 37%"}, {"frequency_cm-1": 52, "symmetry": "B2g", "relative_intensity": null, "raman_active": true, "kinetic_energy": "Rb 57%, Cl 43%"}, {"frequency_cm-1": 60, "symmetry": "B1g", "relative_intensity": null, "raman_active": true, "kinetic_energy": "Rb 94%"}, {"frequency_cm-1": 60, "symmetry": "B2g", "relative_intensity": null, "raman_active": true, "kinetic_energy": "Rb 94%"}, {"frequency_cm-1": 62, "symmetry": "B1u (∥ c)", "relative_intensity": 0, "raman_active": false, "kinetic_energy": "Rb 81%"}, {"frequency_cm-1": 69, "symmetry": "B2u (∥ b)", "relative_intensity": 0, "raman_active": false, "kinetic_energy": "Rb 80%"}, {"frequency_cm-1": 71, "symmetry": "B1u (∥ c)", "relative_intensity": 23, "raman_active": false, "kinetic_energy": "Rb 48%, Cl 32%, Cu 20%"}, {"frequency_cm-1": 71, "symmetry": "B2u (∥ b)", "relative_intensity": 23, "raman_active": false, "kinetic_energy": "Rb 51%, Cl 31%, Cu 18%"}, {"frequency_cm-1": 75, "symmetry": "B1g", "relative_intensity": null, "raman_active": true, "kinetic_energy": "Cl 68%, Rb 32%"}, {"frequency_cm-1": 75, "symmetry": "Au", "relative_intensity": null, "raman_active": false, "kinetic_energy": "Rb 76%"}, {"frequency_cm-1": 78, "symmetry": "B3g", "relative_intensity": null, "raman_active": true, "kinetic_energy": "Rb 91%"}, {"frequency_cm-1": 82, "symmetry": "B2g", "relative_intensity": null, "raman_active": true, "kinetic_energy": "Cl 62%, Rb 38%"}, {"frequency_cm-1": 94, "symmetry": "B1u (∥ c)", "relative_intensity": 6, "raman_active": false, "kinetic_energy": "Cl 53%, Cu 29%, Rb 19%"}, {"frequency_cm-1": 96, "symmetry": "B2u (∥ b)", "relative_intensity": 7, "raman_active": false, "kinetic_energy": "Cl 51%, Cu 33%, Rb 16%"}, {"frequency_cm-1": 99, "symmetry": "Ag", "relative_intensity": null, "raman_active": true, "kinetic_energy": "Cl 100%"}, {"frequency_cm-1": 99, "symmetry": "Ag", "relative_intensity": null, "raman_active": true, "kinetic_energy": "Rb 100%"}, {"frequency_cm-1": 104, "symmetry": "B1g", "relative_intensity": null, "raman_active": true, "kinetic_energy": "Cl 92%"}, {"frequency_cm-1": 104, "symmetry": "B2g", "relative_intensity": null, "raman_active": true, "kinetic_energy": "Cl 92%"}, {"frequency_cm-1": 105, "symmetry": "Au", "relative_intensity": null, "raman_active": false, "kinetic_energy": "Cl 45%, Cu 32%, Rb 24%"}, {"frequency_cm-1": 106, "symmetry": "B3u (∥ a)", "relative_intensity": 27, "raman_active": false, "kinetic_energy": "Rb 52%, Cu 26%, Cl 22%"}, {"frequency_cm-1": 113, "symmetry": "B1u (∥ c)", "relative_intensity": 12, "raman_active": false, "kinetic_energy": "Cl 61%, Cu 37%"}, {"frequency_cm-1": 114, "symmetry": "B2u (∥ b)", "relative_intensity": 11, "raman_active": false, "kinetic_energy": "Cl 64%, Cu 34%"}, {"frequency_cm-1": 144, "symmetry": "B1u (∥ c)", "relative_intensity": 31, "raman_active": false, "kinetic_energy": "Cl 85%"}, {"frequency_cm-1": 145, "symmetry": "B2u (∥ b)", "relative_intensity": 32, "raman_active": false, "kinetic_energy": "Cl 85%"}, {"frequency_cm-1": 164, "symmetry": "B3g", "relative_intensity": null, "raman_active": true, "kinetic_energy": "Cl 98%", "motion": "stretches Cu–Cl"}, {"frequency_cm-1": 166, "symmetry": "Au", "relative_intensity": null, "raman_active": false, "kinetic_energy": "Cl 78%, Cu 21%"}, {"frequency_cm-1": 171, "symmetry": "B1u (∥ c)", "relative_intensity": 14, "raman_active": false, "kinetic_energy": "Cl 66%, Cu 33%"}, {"frequency_cm-1": 171, "symmetry": "B2u (∥ b)", "relative_intensity": 14, "raman_active": false, "kinetic_energy": "Cl 66%, Cu 33%"}, {"frequency_cm-1": 172, "symmetry": "B3g", "relative_intensity": null, "raman_active": true, "kinetic_energy": "Cl 94%"}, {"frequency_cm-1": 176, "symmetry": "Ag", "relative_intensity": null, "raman_active": true, "kinetic_energy": "Cl 100%", "motion": "stretches Cu–Cl"}, {"frequency_cm-1": 178, "symmetry": "B3u (∥ a)", "relative_intensity": 15, "raman_active": false, "kinetic_energy": "Cl 75%, Cu 23%"}, {"frequency_cm-1": 179, "symmetry": "B1g", "relative_intensity": null, "raman_active": true, "kinetic_energy": "Cl 98%"}, {"frequency_cm-1": 179, "symmetry": "B2g", "relative_intensity": null, "raman_active": true, "kinetic_energy": "Cl 98%"}, {"frequency_cm-1": 228, "symmetry": "Ag", "relative_intensity": null, "raman_active": true, "kinetic_energy": "Cl 100%", "motion": "stretches Cu–Cl"}, {"frequency_cm-1": 232, "symmetry": "Au", "relative_intensity": null, "raman_active": false, "kinetic_energy": "Cl 63%, Cu 37%", "motion": "stretches Cu–Cl"}, {"frequency_cm-1": 232, "symmetry": "B3u (∥ a)", "relative_intensity": 100, "raman_active": false, "kinetic_energy": "Cl 65%, Cu 35%", "motion": "stretches Cu–Cl"}, {"frequency_cm-1": 285, "symmetry": "B3g", "relative_intensity": null, "raman_active": true, "kinetic_energy": "Cl 100%", "motion": "stretches Cu–Cl"}, {"frequency_cm-1": 302, "symmetry": "B1u (∥ c)", "relative_intensity": 48, "raman_active": false, "kinetic_energy": "Cl 59%, Cu 41%", "motion": "stretches Cu–Cl"}, {"frequency_cm-1": 302, "symmetry": "B2u (∥ b)", "relative_intensity": 48, "raman_active": false, "kinetic_energy": "Cl 59%, Cu 41%", "motion": "stretches Cu–Cl"}]}, "structure": {"cell": {"a": 15.575, "b": 7.033, "c": 7.034}, "sites": [["Rb", "8d", 0.3603, 0, 0], ["Cu", "4a", 0, 0, 0], ["Cl", "8d", 0.1518, 0, 0], ["Cl", "8f", 0, 0.2285, 0.2285]], "relaxed_in": "r²SCAN+rVV10", "starting_structure": "a measured one from the Crystallography Open Database"}, "ground_state": {"method": "r²SCAN+rVV10", "program": "dft", "energy_above_hull_meV_per_atom": 0, "magnetic_order": "ferromagnetic", "kind_of_order_is_decided_in_this_method": false}, "notes_on_the_results": {"notes": ["The Born charges, as means over directions and each element's atoms, are 1.23 for Rb, 1.69 for Cu and −1.03 for Cl. A line's dipole needn't follow from the mean Born charges, since their principal values run from 1.31 to 2.10 for Cu and from −1.65 to −0.48 for Cl.", "The remaining notes are on the crystal's structure and ground state.", "The magnetic order is undecided, since the lowest states are too close to rank with confidence."]}, "run_times": {"this_property": ["r²SCAN+rVV10 finite-difference Γ-point phonons with their ground state (14 atoms, 72 k-points, spin-polarised): 3.9 min on 16 vCPUs (Intel Xeon).", "r²SCAN+rVV10 single point with Berry-phase polarisation, 13 runs (14 atoms, 6×6×6 k-mesh, spin-polarised): 23 to 82 s each on 16 vCPUs, summing to 13 min.", "HSE06 single point (14 atoms, 3×3×3 k-mesh, spin-polarised): 26 s on 16 vCPUs (AMD EPYC).", "HSE06 DFPT permittivity and Born charges with their ground state (14 atoms, 3×3×3 k-mesh, further k-points of its own for the field's response, spin-polarised): 6.4 min on 32 vCPUs (Intel Xeon).", "Together these used 7.9 vCPU-hours."]}}